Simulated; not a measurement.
{"series": "ZrO2 with 2n Nd on cation sites and n anion vacancies, in a cell of 32 formula units, stress-free", "what_changes": "the number n", "about": "These values are gathered from the members' own records, and the series may have further members that aren't given here. A pair of members is compared in the methods that have both. The methods disagree on it if two put it in opposite orders, each by more than any stated margin, and it's otherwise too close to tell if one is within that margin. Signs are counted likewise. A percentage is null where the mean size is within the margin. Agreement between methods doesn't show that they're right.", "quantities": [{"quantity": "the monoclinic (P2₁/c) phase's energy over the polar phase's, in meV per formula unit", "methods_and_checks": ["DFT, from structures that the learned potential PET-MAD proposed. Each semilocal functional has its own relaxations, and any other method is a single point on those of r²SCAN+rVV10. The nearest checks against measurements follow, for r²SCAN+rVV10. The tetragonal phase's energy over the monoclinic's at 0 K, against the heats of that change in hot HfO2 and ZrO2: 28% too high on 2 values (mark 30%); the change is 98% off. This missed our marks. Whether the dopants with which one lab found a high remanent polarisation (Y, La, Sr, Ba, Nd, Sm and Er) favour polar over monoclinic HfO2, at 6.25%, more than those with a low one (Al, Ga, In, Mg, Co and Ni): 42 of 42 pairs go the right way. This met our marks. The order within either group wasn't tested. Which way HfO2's phases move with more Y, Sr, Ba, Mg or Ce, against experiment: 5 of 6 go the right way. This met our marks. The wrong one is Mg's."], "members": [{"member": "n = 0 (Zr32O64)", "r²SCAN+rVV10": -34.2, "r²SCAN": -50.4, "PBEsol": -52.7, "LDA": -39.5, "HSE06": -62.7, "RPA@r²SCAN": -39.3}, {"member": "n = 1 (Zr30Nd2O63)", "r²SCAN+rVV10": -13.6, "r²SCAN": -28.4, "PBEsol": -31.5, "LDA": -18.4, "HSE06": -39.4}, {"member": "n = 2 (Zr28Nd4O62)", "note": "The polar phase isn't kept in LDA. Its own record lists a doubt. The cell that is listed as the polar phase is strongly distorted, and lies 41% of the way to the tetragonal phase.", "r²SCAN": -12.3, "PBEsol": -11.7, "HSE06": -24.1}, {"member": "n = 3 (Zr26Nd6O61)", "note": "No value, as the polar phase relaxed to a structure nearer to the tetragonal phase."}]}, {"quantity": "the tetragonal (P4₂/nmc) phase's energy over the polar phase's, in meV per formula unit", "methods_and_checks": ["DFT, from structures that the learned potential PET-MAD proposed. Each semilocal functional has its own relaxations, and any other method is a single point on those of r²SCAN+rVV10. The nearest checks against measurements follow, for r²SCAN+rVV10. The tetragonal phase's energy over the monoclinic's at 0 K, against the heats of that change in hot HfO2 and ZrO2: 28% too high on 2 values (mark 30%); the change is 98% off. This missed our marks. Whether the dopants with which one lab found a high remanent polarisation (Y, La, Sr, Ba, Nd, Sm and Er) favour polar over monoclinic HfO2, at 6.25%, more than those with a low one (Al, Ga, In, Mg, Co and Ni): 42 of 42 pairs go the right way. This met our marks. The order within either group wasn't tested. Which way HfO2's phases move with more Y, Sr, Ba, Mg or Ce, against experiment: 5 of 6 go the right way. This met our marks. The wrong one is Mg's."], "members": [{"member": "n = 0 (Zr32O64)", "r²SCAN+rVV10": 26.8, "r²SCAN": 30.4, "PBEsol": 26.0, "LDA": 10.1, "HSE06": 31.7, "RPA@r²SCAN": 24.3}, {"member": "n = 1 (Zr30Nd2O63)", "r²SCAN+rVV10": -0.5, "r²SCAN": 4.4, "PBEsol": -2.4, "LDA": -21.0, "HSE06": 4.3}, {"member": "n = 2 (Zr28Nd4O62)", "note": "The polar phase isn't kept in LDA. Its own record lists a doubt. The cell that is listed as the polar phase is strongly distorted, and lies 41% of the way to the tetragonal phase.", "r²SCAN": -22.9, "PBEsol": -28.7, "HSE06": -22.8}, {"member": "n = 3 (Zr26Nd6O61)", "note": "No value, as the polar phase relaxed to a structure nearer to the tetragonal phase."}]}, {"quantity": "the polar phase's gap, in eV", "methods_and_checks": ["DFT, from structures that the learned potential PET-MAD proposed. Each semilocal functional has its own relaxations, and any other method is a single point on those of r²SCAN+rVV10. The gap counts a defect's level. The nearest checks against measurements follow. The HSE06 gap, against a film of Hf0.5Zr0.5O2: 6% too high on 1 value (mark 10%). This met our marks."], "members": [{"member": "n = 0 (Zr32O64)", "r²SCAN+rVV10": 4.4, "r²SCAN": 4.4, "PBEsol": 3.87, "HSE06": 5.52, "G₀W₀@r²SCAN": 5.76}, {"member": "n = 1 (Zr30Nd2O63)", "r²SCAN+rVV10": 3.75, "r²SCAN": 3.8, "PBEsol": 3.33, "LDA": 3.3, "HSE06": 4.82}, {"member": "n = 2 (Zr28Nd4O62)", "note": "The polar phase isn't kept in LDA. Its own record lists a doubt. The cell that is listed as the polar phase is strongly distorted, and lies 41% of the way to the tetragonal phase.", "r²SCAN+rVV10": 4.09, "r²SCAN": 4.14, "PBEsol": 3.61, "HSE06": 5.2}, {"member": "n = 3 (Zr26Nd6O61)", "note": "No value, as the polar phase relaxed to a structure nearer to the tetragonal phase."}]}, {"quantity": "the barrier to uniform reversal by the tetragonal structure, in meV per formula unit", "methods_and_checks": ["DFT, from structures that the learned potential PET-MAD proposed. Each semilocal functional has its own relaxations, and any other method is a single point on those of r²SCAN+rVV10. A barrier is its top over the starting state, so it leaves out the larger climb from any lower structure on the way. Barriers have no measured values. The nearest checks against measurements follow, for r²SCAN+rVV10. The steepest slope of a uniform reversal's energy against its polarisation, on the route where it's least, against the coercive fields along c of (111) HfO2 films with Ce, Y or Zr: 7.7 times as large on 5 values (mark 50%). This missed our marks. Films switch by nuclei and moving walls."], "members": [{"member": "n = 0 (Zr32O64)", "r²SCAN+rVV10": 42.2, "r²SCAN": 40.8, "PBEsol": 41.5, "LDA": 39.0, "HSE06": 41.1, "RPA@r²SCAN": 45.6}, {"member": "n = 1 (Zr30Nd2O63)", "r²SCAN+rVV10": 40.4, "r²SCAN": 39.9, "PBEsol": 37.6, "LDA": 35.9, "HSE06": 38.8}, {"member": "n = 2 (Zr28Nd4O62)", "note": "No value, as the reversed state relaxed to a structure nearer to the tetragonal phase."}, {"member": "n = 3 (Zr26Nd6O61)", "note": "No value, as the polar phase relaxed to a structure nearer to the tetragonal phase."}], "agreement": {"margin": 2.0, "all methods": {"on_each_member's_sign": {"agree": 2, "disagree": 0}, "on_each_pair's_order": {"agree": 0, "disagree": 0, "too_close_to_tell": 1}}, "r²SCAN against r²SCAN+rVV10": {"on_each_member's_sign": {"agree": 2, "disagree": 0}, "on_each_pair's_order": {"agree": 0, "disagree": 0, "too_close_to_tell": 1}, "mean_difference": -0.95, "mean_absolute_difference_as_percent_of_the_mean_size": 2.3, "mean_absolute_difference_in_changes_between_members_as_percent_of_their_mean_size": null}, "PBEsol against r²SCAN+rVV10": {"on_each_member's_sign": {"agree": 2, "disagree": 0}, "on_each_pair's_order": {"agree": 0, "disagree": 0, "too_close_to_tell": 1}, "mean_difference": -1.75, "mean_absolute_difference_as_percent_of_the_mean_size": 4.2, "mean_absolute_difference_in_changes_between_members_as_percent_of_their_mean_size": null}, "LDA against r²SCAN+rVV10": {"on_each_member's_sign": {"agree": 2, "disagree": 0}, "on_each_pair's_order": {"agree": 0, "disagree": 0, "too_close_to_tell": 1}, "mean_difference": -3.85, "mean_absolute_difference_as_percent_of_the_mean_size": 9.3, "mean_absolute_difference_in_changes_between_members_as_percent_of_their_mean_size": null}, "HSE06 against r²SCAN+rVV10": {"on_each_member's_sign": {"agree": 2, "disagree": 0}, "on_each_pair's_order": {"agree": 0, "disagree": 0, "too_close_to_tell": 1}, "mean_difference": -1.35, "mean_absolute_difference_as_percent_of_the_mean_size": 3.3, "mean_absolute_difference_in_changes_between_members_as_percent_of_their_mean_size": null}}}, {"quantity": "the barrier to uniform reversal across the cation planes, in meV per formula unit", "methods_and_checks": ["DFT, from structures that the learned potential PET-MAD proposed. Each semilocal functional has its own relaxations, and any other method is a single point on those of r²SCAN+rVV10. A barrier is its top over the starting state, so it leaves out the larger climb from any lower structure on the way. Barriers have no measured values. The nearest checks against measurements follow, for r²SCAN+rVV10. The steepest slope of a uniform reversal's energy against its polarisation, on the route where it's least, against the coercive fields along c of (111) HfO2 films with Ce, Y or Zr: 7.7 times as large on 5 values (mark 50%). This missed our marks. Films switch by nuclei and moving walls."], "members": [{"member": "n = 0 (Zr32O64)", "r²SCAN+rVV10": 129.1, "r²SCAN": 142.4, "PBEsol": 134.8, "LDA": 130.7, "HSE06": 163.8, "RPA@r²SCAN": 144.0}, {"member": "n = 1 (Zr30Nd2O63)", "r²SCAN+rVV10": 125.1, "r²SCAN": 136.1, "PBEsol": 127.9, "LDA": 126.1, "HSE06": 154.6}, {"member": "n = 2 (Zr28Nd4O62)", "note": "No value, as the reversed state relaxed to a structure nearer to the tetragonal phase."}, {"member": "n = 3 (Zr26Nd6O61)", "note": "No value, as the polar phase relaxed to a structure nearer to the tetragonal phase."}], "agreement": {"margin": 2.0, "all methods": {"on_each_member's_sign": {"agree": 2, "disagree": 0}, "on_each_pair's_order": {"agree": 1, "disagree": 0}}, "r²SCAN against r²SCAN+rVV10": {"on_each_member's_sign": {"agree": 2, "disagree": 0}, "on_each_pair's_order": {"agree": 1, "disagree": 0}, "mean_difference": 12.2, "mean_absolute_difference_as_percent_of_the_mean_size": 9.6, "mean_absolute_difference_in_changes_between_members_as_percent_of_their_mean_size": 57.5}, "PBEsol against r²SCAN+rVV10": {"on_each_member's_sign": {"agree": 2, "disagree": 0}, "on_each_pair's_order": {"agree": 1, "disagree": 0}, "mean_difference": 4.25, "mean_absolute_difference_as_percent_of_the_mean_size": 3.3, "mean_absolute_difference_in_changes_between_members_as_percent_of_their_mean_size": 72.5}, "LDA against r²SCAN+rVV10": {"on_each_member's_sign": {"agree": 2, "disagree": 0}, "on_each_pair's_order": {"agree": 1, "disagree": 0}, "mean_difference": 1.3, "mean_absolute_difference_as_percent_of_the_mean_size": 1.0, "mean_absolute_difference_in_changes_between_members_as_percent_of_their_mean_size": 15.0}, "HSE06 against r²SCAN+rVV10": {"on_each_member's_sign": {"agree": 2, "disagree": 0}, "on_each_pair's_order": {"agree": 1, "disagree": 0}, "mean_difference": 32.1, "mean_absolute_difference_as_percent_of_the_mean_size": 25.3, "mean_absolute_difference_in_changes_between_members_as_percent_of_their_mean_size": 130.0}}}, {"quantity": "the barrier on the lowest free path found, in meV per formula unit", "methods_and_checks": ["DFT, from structures that the learned potential PET-MAD proposed. Each semilocal functional has its own relaxations, and any other method is a single point on those of r²SCAN+rVV10. A barrier is its top over the starting state, so it leaves out the larger climb from any lower structure on the way. On a free path the rows of atoms needn't reverse in step, so its barrier depends on the cell's size. The main method is r²SCAN+rVV10. The other methods have only the saddle that is highest in the main one. Barriers have no measured values. The nearest checks against measurements follow, for r²SCAN+rVV10. The steepest slope of a uniform reversal's energy against its polarisation, on the route where it's least, against the coercive fields along c of (111) HfO2 films with Ce, Y or Zr: 7.7 times as large on 5 values (mark 50%). This missed our marks. Films switch by nuclei and moving walls."], "members": [{"member": "n = 0 (Zr32O64)", "note": "Its rows are in step at its top.", "r²SCAN+rVV10": 42.2, "r²SCAN": 40.8, "PBEsol": 41.6, "LDA": 38.3, "HSE06": 40.9}, {"member": "n = 1 (Zr30Nd2O63)", "r²SCAN+rVV10": 28.7, "r²SCAN": 27.8, "PBEsol": 27.2, "LDA": 24.2, "HSE06": 26.7}, {"member": "n = 2 (Zr28Nd4O62)", "note": "No value, for a reason that its own record gives."}, {"member": "n = 3 (Zr26Nd6O61)", "note": "No value, as the polar phase relaxed to a structure nearer to the tetragonal phase."}], "agreement": {"margin": 2.0, "all methods": {"on_each_member's_sign": {"agree": 2, "disagree": 0}, "on_each_pair's_order": {"agree": 1, "disagree": 0}}, "r²SCAN against r²SCAN+rVV10": {"on_each_member's_sign": {"agree": 2, "disagree": 0}, "on_each_pair's_order": {"agree": 1, "disagree": 0}, "mean_difference": -1.15, "mean_absolute_difference_as_percent_of_the_mean_size": 3.2, "mean_absolute_difference_in_changes_between_members_as_percent_of_their_mean_size": 3.7}, "PBEsol against r²SCAN+rVV10": {"on_each_member's_sign": {"agree": 2, "disagree": 0}, "on_each_pair's_order": {"agree": 1, "disagree": 0}, "mean_difference": -1.05, "mean_absolute_difference_as_percent_of_the_mean_size": 3.0, "mean_absolute_difference_in_changes_between_members_as_percent_of_their_mean_size": 6.7}, "LDA against r²SCAN+rVV10": {"on_each_member's_sign": {"agree": 2, "disagree": 0}, "on_each_pair's_order": {"agree": 1, "disagree": 0}, "mean_difference": -4.2, "mean_absolute_difference_as_percent_of_the_mean_size": 11.8, "mean_absolute_difference_in_changes_between_members_as_percent_of_their_mean_size": 4.4}, "HSE06 against r²SCAN+rVV10": {"on_each_member's_sign": {"agree": 2, "disagree": 0}, "on_each_pair's_order": {"agree": 1, "disagree": 0}, "mean_difference": -1.65, "mean_absolute_difference_as_percent_of_the_mean_size": 4.7, "mean_absolute_difference_in_changes_between_members_as_percent_of_their_mean_size": 5.2}}}, {"quantity": "the polarisation that reverses by the tetragonal structure, in μC/cm²", "methods_and_checks": ["DFT, from structures that the learned potential PET-MAD proposed. Each semilocal functional has its own relaxations, and any other method is a single point on those of r²SCAN+rVV10. The nearest checks against measurements follow, for r²SCAN+rVV10. The polarisation by the tetragonal route, against spontaneous ones inferred from Y-doped HfO2 films: 12% off on 3 values (mark 20%). This met our marks. That polarisation, against √3 times the remanent one of (111) HfO2 films with Ce, Y or Zr: 2.1 times as large on 5 values (mark 20%); the changes are 46% off; 2 of 2 go the right way. This missed our marks. A remanent value counts only the part of a film that is polar and switches."], "members": [{"member": "n = 0 (Zr32O64)", "r²SCAN+rVV10": 53.7, "r²SCAN": 51.7, "PBEsol": 54.5, "LDA": 56.4}, {"member": "n = 1 (Zr30Nd2O63)", "r²SCAN+rVV10": 46.8, "r²SCAN": 45.0, "PBEsol": 47.6, "LDA": 48.4}, {"member": "n = 2 (Zr28Nd4O62)", "note": "No value, as the reversed state relaxed to a structure nearer to the tetragonal phase."}, {"member": "n = 3 (Zr26Nd6O61)", "note": "No value, as the polar phase relaxed to a structure nearer to the tetragonal phase."}], "agreement": {"margin": 0.3, "all methods": {"on_each_member's_sign": {"agree": 2, "disagree": 0}, "on_each_pair's_order": {"agree": 1, "disagree": 0}}, "r²SCAN against r²SCAN+rVV10": {"on_each_member's_sign": {"agree": 2, "disagree": 0}, "on_each_pair's_order": {"agree": 1, "disagree": 0}, "mean_difference": -1.9, "mean_absolute_difference_as_percent_of_the_mean_size": 3.8, "mean_absolute_difference_in_changes_between_members_as_percent_of_their_mean_size": 2.9}, "PBEsol against r²SCAN+rVV10": {"on_each_member's_sign": {"agree": 2, "disagree": 0}, "on_each_pair's_order": {"agree": 1, "disagree": 0}, "mean_difference": 0.8, "mean_absolute_difference_as_percent_of_the_mean_size": 1.6, "mean_absolute_difference_in_changes_between_members_as_percent_of_their_mean_size": 0.0}, "LDA against r²SCAN+rVV10": {"on_each_member's_sign": {"agree": 2, "disagree": 0}, "on_each_pair's_order": {"agree": 1, "disagree": 0}, "mean_difference": 2.15, "mean_absolute_difference_as_percent_of_the_mean_size": 4.3, "mean_absolute_difference_in_changes_between_members_as_percent_of_their_mean_size": 15.9}}}, {"quantity": "the polarisation that reverses across the cation planes, in μC/cm²", "methods_and_checks": ["DFT, from structures that the learned potential PET-MAD proposed. Each semilocal functional has its own relaxations, and any other method is a single point on those of r²SCAN+rVV10. The nearest checks against measurements follow, for r²SCAN+rVV10. The polarisation by the tetragonal route, against spontaneous ones inferred from Y-doped HfO2 films: 12% off on 3 values (mark 20%). This met our marks. That polarisation, against √3 times the remanent one of (111) HfO2 films with Ce, Y or Zr: 2.1 times as large on 5 values (mark 20%); the changes are 46% off; 2 of 2 go the right way. This missed our marks. A remanent value counts only the part of a film that is polar and switches."], "members": [{"member": "n = 0 (Zr32O64)", "r²SCAN+rVV10": 66.5, "r²SCAN": 67.8, "PBEsol": 66.2, "LDA": 66.1}, {"member": "n = 1 (Zr30Nd2O63)", "r²SCAN+rVV10": 65.7, "r²SCAN": 67.3, "PBEsol": 66.0, "LDA": 66.0}, {"member": "n = 2 (Zr28Nd4O62)", "note": "No value, as the reversed state relaxed to a structure nearer to the tetragonal phase."}, {"member": "n = 3 (Zr26Nd6O61)", "note": "No value, as the polar phase relaxed to a structure nearer to the tetragonal phase."}], "agreement": {"margin": 0.3, "all methods": {"on_each_member's_sign": {"agree": 2, "disagree": 0}, "on_each_pair's_order": {"agree": 0, "disagree": 0, "too_close_to_tell": 1}}, "r²SCAN against r²SCAN+rVV10": {"on_each_member's_sign": {"agree": 2, "disagree": 0}, "on_each_pair's_order": {"agree": 1, "disagree": 0}, "mean_difference": 1.45, "mean_absolute_difference_as_percent_of_the_mean_size": 2.2, "mean_absolute_difference_in_changes_between_members_as_percent_of_their_mean_size": 37.5}, "PBEsol against r²SCAN+rVV10": {"on_each_member's_sign": {"agree": 2, "disagree": 0}, "on_each_pair's_order": {"agree": 0, "disagree": 0, "too_close_to_tell": 1}, "mean_difference": 0.0, "mean_absolute_difference_as_percent_of_the_mean_size": 0.5, "mean_absolute_difference_in_changes_between_members_as_percent_of_their_mean_size": 75.0}, "LDA against r²SCAN+rVV10": {"on_each_member's_sign": {"agree": 2, "disagree": 0}, "on_each_pair's_order": {"agree": 0, "disagree": 0, "too_close_to_tell": 1}, "mean_difference": -0.05, "mean_absolute_difference_as_percent_of_the_mean_size": 0.5, "mean_absolute_difference_in_changes_between_members_as_percent_of_their_mean_size": 87.5}}}]}